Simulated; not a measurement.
{"property": "XPS core-level shifts at a defect", "host": "silicon", "formula": "Si", "space_group": "Fd-3m", "defect": "Os on a site of Si", "symbol": "Os_Si(0)", "charge": 0, "series": ["Core-level shifts of the host's atoms around a guest on a site of Si in silicon"], "method": "Every value is calculated by DFT, and not measured, in the plane-wave PAW program VASP 6.6.1. The cell has 216 sites, on a lattice from r²SCAN in our DFT code, with one mean-value k-point, a cutoff of 320 eV and the PAW files Os_pv and Si_GW. The start is the lowest state of this charge in an earlier search of many sites, shapes and spins, in r²SCAN and HSE06. Its relaxation is in the meta-GGA r²SCAN, as a closed shell. That state's bonds, charges and core levels are used to choose at most three atoms, within 5.5 Å of the defect. On that structure, r²SCAN, the screened hybrid HSE06 and the GGA PBEsol give each one's binding energy as the difference of two total energies (ΔSCF), without and with a whole core hole. Its electron leaves the cell, the valence electrons relax, and the atoms and the other core electrons are held. The hole has no spin, and there is no spin–orbit coupling. Such an energy holds a constant of the PAW file, so only its shift is given, from a reference in the same supercell. Our own code aligns each cell with the perfect one by its far atoms' core levels, and takes out the potential of a charged defect's images, as Kumagai and Oba's point charges (Phys. Rev. B 89, 195205) in the crystal's calculated static permittivity. The warm-ups start from neutral atoms' density, which in a charged cell draws a harmless warning from VASP's mixer (BRMIX).", "definitions": "A positive shift is to a higher binding energy. It's that between two peaks of one sample, with one Fermi level, in the limit of few defects. A defect that moves the Fermi level also moves all the peaks together, which isn't counted. A charged defect's own potential is counted, with no screening by free carriers or by a nearby defect of the other sign. The initial-state part is from the Kohn–Sham core level in the ground state, and the screening part is the rest, which is negative where the electrons screen the hole better than at the reference. The final state is the one that an SCF with a closed shell reached, and there are no satellites, widths or intensities. Few atoms lie beside a dilute defect, so a shift doesn't show that its peak could be seen. A small v is a vacancy.", "lab_check": "This method missed its lab check, whose mark was a mean miss of 25%. On 36 shifts of a host's atom with one or two known bonds changed, r²SCAN's mean miss was 0.63 eV, or 56% of the measured shifts' mean size (59% in HSE06 and 52% in PBEsol). Of the 34 that were measured at 0.3 eV or more, it gave 33 the right sign and 1 almost no shift, but it gave the smaller shift of Si–H in silicon the wrong sign. All are lines of O, C, Si, Ge or As, so no metal's line was checked, and none was measured at a lone defect in a bulk crystal. They are of the same bond at a surface, at an interface or in a film, where its strain, screening and charge differ. Our shift was too large in 13 of the 14 where our defect was charged (mostly O–H), and too small in 15 of the 22 where it was neutral. On 6 shifts between two forms of a guest, mostly in heavily doped or implanted samples, r²SCAN's mean miss was 2.55 eV (89%), with every sign right. Most of that miss is from two shifts in SiO₂ between forms of opposite charge, which it made about 2.5 times too large.", "known_error": "In our tests in r²SCAN, a cell about twice as large moved 35 shifts at 16 charged defects by a mean 0.02 eV (1.5% of their mean size) and at most 0.08, and 12 shifts at 6 neutral ones by a mean 0.04 eV (6%) and at most 0.15, at a deep defect in silicon. A cutoff of 600 eV with harder PAW files for the light elements moved 20 shifts by a mean 0.01 eV (0.7%). Like atoms' core levels in the perfect cells differ by up to 0.04 eV, and mostly by under 0.01, so a shift of under 0.1 eV means little. Searching 47 defects again, with three times the random moves, found a state that was over 0.1 eV lower at 5 of their 154 stable charges (3%), all in oxides.", "notes": ["Os's own line isn't given, as this defect is the reference for Os's other forms in this crystal.", "With one k-point, atoms that should be alike beside a deep defect in silicon can differ in their places and shifts, and the most shifted of them is the one given. ", "In our tests on a few gas molecules, the frozen core of this PAW file for Si made Si 2p shifts about 10% larger than all-electron ΔSCF's in PySCF with bonds to F or Cl, and about 20% with bonds to O."], "lines": [{"line": "Si 2p", "atom": "Si5", "which": "the Si whose bonds the defect changes most, or one of several such, which is on or near a site of its own, 2.3 Å from the nearest part of the defect", "neighbours_in_r²SCAN": "1 Os at 2.32 Å and 3 Si at 2.37 Å", "against": "the line of Si in the perfect crystal", "shift_eV": {"r²SCAN": -0.2, "HSE06": -0.18, "PBEsol": -0.19}, "agreement_between_methods": "The three methods agree on the sign. They span 0.02 eV, or 11% of their mean size.", "parts_in_r²SCAN_eV": {"initial_state": -0.18, "screening": -0.02}, "alignment_and_images_included_in_r²SCAN_eV": -0.02, "reference_sites_in_r²SCAN": [{"neighbours": "4 Si at 2.36 Å"}]}], "structure_in_r²SCAN": {"shape": "One Os lies on a 4-fold site of Si, with 4 Si at 2.32 Å.", "largest_force_eV_per_Å": 0.01, "triplet_above_the_closed_shell_at_this_structure_and_k_point_eV": 1.09, "nearest_and_most_shifted_atoms": {"columns": "atom, x, y and z (Å from the defect's middle), and initial-state shift (eV; Si 2p) from its own site in the perfect crystal, or for one of the defect's own atoms from its reference", "rows": ["Os1 0.000 0.000 0.000 –", "Si2 1.337 -1.345 -1.336 -0.17", "Si3 1.336 1.336 1.346 -0.17", "Si4 -1.345 1.337 -1.336 -0.17", "Si5 -1.339 -1.339 1.340 -0.18", "Si6 0.004 2.716 -2.715 -0.03", "Si7 2.716 0.004 -2.715 -0.03", "Si8 2.716 2.716 -0.003 -0.03", "Si9 -2.723 -0.015 -2.714 -0.02", "Si10 -0.015 -2.723 -2.714 -0.02", "Si11 -2.723 2.715 0.016 -0.02", "Si12 2.715 -2.723 0.016 -0.02", "Si13 2.715 -0.015 2.724 -0.02", "Si14 -0.015 2.715 2.724 -0.02", "Si15 -2.722 -2.722 -0.003 -0.04", "Si16 0.004 -2.721 2.722 -0.04", "Si17 -2.722 0.004 2.723 -0.04", "Si18 -4.090 -1.368 -1.356 -0.04"]}, "primitive_cell_Å": ["0.0000 2.7221 -2.7221", "-2.7221 -2.7221 0.0000", "0.0000 2.7221 2.7221"], "supercell_matrix": [[-3, -6, -3], [-3, 0, 3], [-3, 0, -3]], "nearest_image_Å": 16.3}, "run_times": ["r²SCAN relaxation in VASP, with core levels and a triplet's single point (216 atoms): 459 s on 16 vCPUs (Intel Xeon).", "r²SCAN relaxation of the perfect cell in VASP, with core levels and Bader charges (216 atoms): 466 s on 16 vCPUs (AMD EPYC).", "r²SCAN single point in VASP, and its Bader charges in critic2 (216 atoms): 447 s on 16 vCPUs (Intel Xeon).", "r²SCAN single points without a core hole and with each, in VASP, from a semilocal warm-up, 2 runs (216 atoms): 481 to 488 s each on 16 vCPUs (AMD EPYC, Intel Xeon).", "HSE06 single point without a core hole, in VASP, from a semilocal warm-up, 2 runs (216 atoms): 1,251 to 1,673 s each on 16 vCPUs (AMD EPYC).", "HSE06 single point with a core hole, in VASP, from a semilocal warm-up, 2 runs (216 atoms): 870 to 1,365 s each on 16 vCPUs (AMD EPYC).", "PBEsol single points without a core hole and with each, in VASP, from a semilocal warm-up, 2 runs (216 atoms): 297 to 427 s each on 16 vCPUs (AMD EPYC).", "PBEsol single point without a core hole, in VASP, from a semilocal warm-up (216 atoms): 156 s on 16 vCPUs (AMD EPYC)."]}